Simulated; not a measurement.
{"formula": "C9H8N2O7S", "space_group": "P-1", "property": "band gap", "method": {"name": "HSE06, without phonons or spin–orbit coupling, but for the values that name the coupling", "program": "dft", "known_error": ""}, "notes": ["Coordinates of k are in the reciprocal axes of the conventional cell."], "values": {"band_gap_eV": 2.82, "gap_type": "indirect", "valence_top_at": "zone-boundary point k = (0, 0.5, −0.5)", "conduction_bottom_at": "zone-boundary point k = (0, 0.5, 0)", "least_direct_gap_eV": 2.85, "least_direct_gap_at": "zone-boundary point k = (0, 0.5, 0)", "band_gap_with_spin_orbit_eV": 2.82}, "structure": {"cell": {"a": 7.706, "b": 7.941, "c": 9.73, "alpha": 87.46, "beta": 66.95, "gamma": 68.14}, "sites": [["C", "2i", 0.0209, 0.2518, 0.3795], ["C", "2i", 0.0429, 0.7719, 0.09], ["C", "2i", 0.0692, 0.1715, 0.6043], ["C", "2i", 0.1135, 0.6807, 0.3094], ["C", "2i", 0.1386, 0.1281, 0.4458], ["C", "2i", 0.1395, 0.0895, 0.8188], ["C", "2i", 0.1687, 0.6595, 0.1528], ["C", "2i", 0.1573, 0.5963, 0.5383], ["C", "2i", 0.2272, 0.5634, 0.3856], ["H", "2i", 0.0834, 0.7502, -0.0288], ["H", "2i", 0.2408, 0.5088, 0.5988], ["H", "2i", 0.2483, -0.0015, 0.86], ["H", "2i", 0.3094, 0.5506, 0.0819], ["H", "2i", 0.3174, 0.9509, 0.611], ["H", "2i", 0.366, 0.9396, 0.272], ["H", "2i", 0.4257, 0.3202, 0.8482], ["H", "2i", 0.4766, 0.1943, 0.9663], ["O", "2i", 0.0387, 0.3698, 0.1583], ["O", "2i", 0.1712, 0.075, 0.1527], ["O", "2i", 0.3064, 0.9824, 0.3844], ["O", "2i", 0.3876, 0.5382, 0.7868], ["O", "2i", 0.4387, 0.2758, 0.1816], ["O", "2i", 0.4647, 0.1936, 0.8709], ["O", "2i", 0.4949, 0.7269, 0.5927], ["N", "2i", 0.0817, 0.2315, 0.219], ["N", "2i", 0.1873, 0.0635, 0.6727], ["S", "2i", 0.4646, 0.378, 0.2884]], "relaxed_in": "r²SCAN+rVV10", "starting_structure": "a measured one from the Crystallography Open Database"}, "ground_state": {"method": "r²SCAN+rVV10", "program": "dft", "energy_above_hull_meV_per_atom": 309, "band_gap_eV": 2.08, "magnetic_order": "none"}, "notes_on_the_results": {"notes": ["Spin–orbit coupling doesn't change the gap in r²SCAN on this structure, and so is taken not to change HSE06's.", "The remaining notes are on the crystal's structure and ground state.", "Its volume ends 7% smaller than in the measured structure from which it began. The calculation leaves out thermal and zero-point expansion."]}, "run_times": {"this_property": ["HSE06 single point with band energies (54 atoms, 3×3×3 k-mesh, bands at 7 k-points): 44 s on 32 vCPUs (Intel Xeon).", "r²SCAN single point, 2 runs (54 atoms): 13 s (3×3×3 k-mesh) and 15 s (80 k-points) on 16 vCPUs (Intel Xeon).", "r²SCAN single point with band energies, 3 runs (54 atoms, 3×3×3 k-mesh): from 17 s (bands at 45 k-points) to 35 s (bands at 106 k-points) on 16 vCPUs (Intel Xeon), summing to 77 s.", "r²SCAN+SOC single point with band energies (54 atoms, 3×3×3 k-mesh, with a search for the band edges over many further k-points): 31 s on 16 vCPUs (Intel Xeon).", "Together these used 60 vCPU-minutes.", "Of these, the runs added for a study of the band edges with spin–orbit coupling (methods run: r²SCAN, r²SCAN+SOC) used 36 vCPU-minutes.", "A calculation may also rest on runs that weren't added for it."]}}